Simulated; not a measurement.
{"formula": "C11H8BrN3O", "space_group": "P-1", "property": "orbital make-up of the electronic states", "method": {"name": "r²SCAN+rVV10, with Löwdin's projections of the states", "program": "our DFT code", "known_error": "In our tests on 61 crystals, our DFT code and VASP agreed within 0.05 eV on a centre and 1 point on a share nine times in ten, but another choice of orbitals often changes a share by 10 to 60% of itself, and typically moves a centre by 0.1 eV, or by 0.3 for an early metal's d and 0.7 for a metal's p."}, "notes": ["Our DFT code projects the states on free atoms' orbitals, made orthogonal by Löwdin's method, and our own script averages over energy, so counts and shares are approximate.", "A shell's centre is the mean energy of the middle 80% of its filled states, over all its element's atoms, and its marks are the means around their 10% and 90% points. Its count includes its share of the bonds, so a formally empty shell has one too.", "What a shell has below the lowest energy that is counted, as in the 2s bands of N, O and F, is left out, so its count can be short.", "Energies are from the valence-band top, and states are counted down to −12 eV. A shell may have gaps between its marks, so its centre is a mean and needn't be a level. Weight in a distant band can pull a mark far out, and the centre too.", "The shares of the highest filled and the lowest empty state are means over any states that are degenerate with them. Those within 0.3 eV can differ, since a flatter band nearby can outweigh that state.", "The rest of the states lies in shells that aren't named, such as most elements' outer s, or in no orbital, as between the atoms.", "These states are calculated without spin–orbit coupling, which would split Br 4p.", "The remaining notes are on the crystal's structure and ground state.", "In a crystal of molecules, the gap in r²SCAN+rVV10 was typically 35 to 45% narrower than by G₀W₀ in our tests."], "structure": {"cell": {"a": 7.086, "b": 7.292, "c": 9.699, "alpha": 92.24, "beta": 95.92, "gamma": 89.86}, "sites": [["C", "2i", 0.0939, 0.0479, 0.3311], ["C", "2i", 0.1022, 0.026, 0.1883], ["C", "2i", 0.2069, 0.3377, 0.3248], ["C", "2i", 0.2147, 0.3154, 0.1825], ["C", "2i", 0.2677, 0.5171, 0.3956], ["C", "2i", 0.2836, 0.6323, 0.7733], ["C", "2i", 0.3028, 0.6608, 0.6331], ["C", "2i", 0.3186, 0.7705, 0.8747], ["C", "2i", 0.3626, 0.8347, 0.5986], ["C", "2i", 0.3741, 0.9428, 0.8375], ["C", "2i", 0.3969, 0.9735, 0.6999], ["H", "2i", 0.0437, 0.9374, 0.3897], ["H", "2i", 0.0581, 0.8984, 0.1332], ["H", "2i", 0.2171, 0.3976, 0.5708], ["H", "2i", 0.2646, 0.4266, 0.1248], ["H", "2i", 0.3012, 0.7435, 0.9818], ["H", "2i", 0.3789, 0.8582, 0.4915], ["H", "2i", 0.3964, 0.0521, 0.9162], ["H", "2i", 0.4414, 0.1076, 0.6714], ["O", "2i", 0.3181, 0.6452, 0.3298], ["N", "2i", 0.1455, 0.2041, 0.3997], ["N", "2i", 0.1615, 0.1597, 0.1134], ["N", "2i", 0.2605, 0.5183, 0.5354], ["Br", "2i", 0.2071, 0.3991, 0.8286]], "relaxed_in": "r²SCAN+rVV10", "starting_structure": "a measured one from the Crystallography Open Database"}, "values": {"filled_shells": {"C 2p": {"electrons_per_atom": 2.6, "centre_eV": -5.09, "lower_mark_eV": -9.6, "upper_mark_eV": -1.0}, "H 1s": {"electrons_per_atom": 0.7, "centre_eV": -6.06, "lower_mark_eV": -9.9, "upper_mark_eV": -3.2}, "O 2p": {"electrons_per_atom": 4.6, "centre_eV": -3.21, "lower_mark_eV": -6.5, "upper_mark_eV": -0.7}, "N 2p": {"electrons_per_atom": 3.5, "centre_eV": -4.62, "lower_mark_eV": -9.8, "upper_mark_eV": -0.8}, "Br 4p": {"electrons_per_atom": 5.0, "centre_eV": -2.61, "lower_mark_eV": -5.7, "upper_mark_eV": -1.0}}, "shares_within_0.3_eV_of_the_valence_band_top_percent": {"C 2p": 62, "N 2p": 20, "Br 4p": 9, "O 2p": 8, "the rest": 2}, "shares_within_0.3_eV_of_the_conduction_band_bottom_percent": {"C 2p": 50, "N 2p": 36, "O 2p": 9, "the rest": 4}, "shares_of_the_highest_filled_state_percent": {"C 2p": 66, "N 2p": 20, "Br 4p": 7, "O 2p": 5, "the rest": 2}, "shares_of_the_lowest_empty_state_percent": {"C 2p": 54, "N 2p": 32, "O 2p": 10, "the rest": 4}}, "ground_state": {"method": "r²SCAN+rVV10", "program": "our DFT code", "energy_above_hull_meV_per_atom": 291, "magnetic_order": "none"}, "notes_on_the_results": {"notes": ["The remaining notes are on the crystal's structure and ground state.", "Its volume ends 5% smaller than in the measured structure from which it began. The calculation leaves out thermal and zero-point expansion."]}, "run_times": {"this_property": ["Our DFT code, r²SCAN+rVV10 single point with density of states (48 atoms, 48 k-points, 384-point k-mesh for the density of states): 2.6 min on 16 vCPUs (Intel Xeon)."]}}